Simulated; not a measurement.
{"formula": "Ba8IrPt3", "space_group": "R-3m", "property": "electric field gradients and quadrupole couplings", "method": {"name": "r²SCAN+rVV10", "program": "dft", "known_error": "These runs use's own PAW data, which differ from the ground state's."}, "notes": ["The gradients are for atoms at rest. Vzz is the tensor's principal value of largest size. A coupling is the size of eQVzz/h, for the isotope's tabulated quadrupole moment Q (Stone, IAEA, INDC(NDS)-0833, 2021). A site's number counts its element's sites in the structure's order.", "Spin–orbit coupling is left out, which can move the gradients at and beside Ir and Pt. In our tests it moved some heavy elements' by next to nothing, and Bi's in Bi₂Se₃ by over half.", "We haven't compared a gradient at Pt with measurement, so the known error doesn't cover it."], "caution": "Some of these results are doubtful; see the notes after them.", "values": {"sites": {"Ba1": {"Vzz_1e21_V_per_m2": 1.09, "asymmetry": 0.0, "isotope": "137Ba", "quadrupole_coupling_size_MHz": 6.23, "highest_NQR_line_MHz": 3.12}, "Ba2": {"Vzz_1e21_V_per_m2": 1.69, "asymmetry": 0.17, "isotope": "137Ba", "quadrupole_coupling_size_MHz": 9.67, "highest_NQR_line_MHz": 4.86}, "Ir": {"Vzz_1e21_V_per_m2": -2.63, "asymmetry": 0.0, "Vzz_axis": "along c", "isotope": "191Ir", "quadrupole_coupling_size_MHz": 51.9, "highest_NQR_line_MHz": 25.9}, "Pt": {"Vzz_1e21_V_per_m2": -5.26, "asymmetry": 0.27}}}, "structure": {"cell": {"a": 9.096, "c": 21.957}, "sites": [["Ba", "6c", 0, 0, 0.2589], ["Ba", "18h", 0.1622, 0.8378, 0.0748], ["Ir", "3a", 0, 0, 0], ["Pt", "9e", 0.5, 0, 0]], "relaxed_in": "r²SCAN+rVV10", "starting_structure": "a calculated one from the Alexandria database"}, "ground_state": {"method": "r²SCAN+rVV10", "program": "dft", "energy_above_hull_meV_per_atom": 21, "magnetic_order": "none"}, "notes_on_the_results": {"notes": ["At Ir, a coarser mesh of k-points changes the gradient by 10%.", "By Löwdin's projections in the DFT code, Ir's d orbitals hold 8.37 electrons, and dxy + dx²−y² − (dxz + dyz)/2 − dz² is −0.01, with z along the axis of Vzz. These counts move charge from anions to cations, so they compare only between sites with like neighbours, and to about 0.03 electron. A positive imbalance makes Vzz more positive, but uneven p orbitals, which aren't counted, often outweigh it.", "The gradient at Pt is what is left of large parts that cancel.", "The gradient at Ir is less sure than the known error says.", "At Ba1, Ba2 and Pt, a coarser mesh of k-points may change the gradient by up to a quarter, or by 0.04 × 10²¹ V/m² where it is small."]}, "run_times": {"this_property": ["r²SCAN+rVV10 single point with electric field gradients (12 atoms, 7×7×7 k-mesh): 78 s on 4 vCPUs (Intel Xeon).", "r²SCAN+rVV10 single point with electric field gradients on a coarser k-mesh as a check (12 atoms, 6×6×6 k-mesh): 36 s on 4 vCPUs (Intel Xeon).", "r²SCAN+rVV10 single point (12 atoms, 6×6×6 k-mesh): 23 s on 16 vCPUs (AMD EPYC).", "Together these used 14 vCPU-minutes."]}}